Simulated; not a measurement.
{"formula": "Sr2Au3Sn5", "space_group": "Ibam", "property": "plasma frequency and Fermi velocity", "method": {"name": "r²SCAN", "program": "The DFT code and BoltzTraP2 26.3.1", "known_error": "In our tests on 28 metals, its plasma frequencies missed the measured ones by 13% in the median and were mostly too high, most of all in the magnets Fe and FeSn, at 1.7 and 2.6 times the measured."}, "notes": ["BoltzTraP2 interpolated the bands from 12836 irreducible k-points. The sums over the Fermi surface are at 300 K, without spin–orbit coupling. The plasma frequency is Drude's, unscreened. All electrons are taken to have one mean free path λ, which isn't calculated. Correlations that make electrons heavier are left out.", "The remaining notes are on the crystal's structure and ground state.", "r²SCAN puts grey tin, the reference for Sn, about 0.1 eV per atom too far below white tin, the metal (against the real difference in Mehl et al., arXiv:2010.07168). So a metal's formation energy can be about 0.1 eV too high for each Sn atom, as our fit to measured intermetallics also finds, with a wide scatter. That changes its energy above the hull only where elemental Sn is a competing phase."], "structure": {"cell": {"a": 11.642, "b": 13.372, "c": 6.754}, "sites": [["Sr", "8j", 0.2478, 0.1264, 0], ["Au", "4a", 0, 0, 0.25], ["Au", "8j", 0.1336, 0.3726, 0], ["Sn", "4b", 0.5, 0, 0.25], ["Sn", "8g", 0, 0.2522, 0.25], ["Sn", "8j", 0.1382, 0.8866, 0]], "relaxed_in": "r²SCAN", "starting_structure": "a calculated one from the Alexandria database"}, "values": {"plasma_frequency_eV": 4.09, "rms_fermi_velocity_1e5_m_per_s": 6.97, "resistivity_times_mean_free_path_1e-16_ohm_m2": 22.2, "lowest_plasma_frequency_eV": 3.24, "highest_plasma_frequency_eV": 4.53, "resistivity_times_mean_free_path_along_best_axis_1e-16_ohm_m2": 17.7, "resistivity_times_mean_free_path_along_worst_axis_1e-16_ohm_m2": 36.3}, "ground_state": {"method": "r²SCAN", "program": "dft", "energy_above_hull_meV_per_atom": 19, "magnetic_order": "none"}, "notes_on_the_results": {"notes": ["The plasma frequency is 4.53 eV along c, 4.38 along b and 3.24 along a, with a root mean square of 4.09. On their own k-mesh, these sums have 0.35 states per eV and atom at the Fermi level.", "The resistivity times λ is 17.7 × 10⁻¹⁶ Ω m² along c, 19.6 along b and 36.3 along a, with a harmonic mean of 22.2."]}, "run_times": {"this_property": ["r²SCAN single point with band energies, 31 runs (20 atoms, 96 k-points): from 24 s (bands at 31 k-points) to 6.1 min (bands at 917 k-points) on 16 vCPUs, summing to 98 min.", "BoltzTraP2, band interpolation and Boltzmann transport, 5 runs (20 atoms): from 4 s (6 bands, 31 irreducible k-points) to 12 s (7 bands, 1,408 irreducible k-points) on 4 vCPUs (AMD EPYC), summing to 34 s.", "BoltzTraP2, band interpolation and Boltzmann transport, 2 runs (20 atoms, 7 bands): 69 s (4,508 irreducible k-points) and 8.1 min (12,836 irreducible k-points) on 32 vCPUs (AMD EPYC).", "Together these used 31 vCPU-hours."]}}